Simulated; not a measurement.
{"formula": "CuPdBr4", "space_group": "C2/m", "property": "magnetic ground state among collinear orders", "method": {"name": "r²SCAN+rVV10", "program": "dft", "known_error": "On insulators without a U in our tests, it told rightly whether a magnet has a net moment or is an antiferromagnet in 124 of 135, missed measured ordered moments by 0.4 μB on average, and gave an order to 9 of 22 that really have none. Its competing phases and elements may have used any of our builds. Put on one zero, their energies agreed within 0.13 meV per atom in nine of ten, but about one magnetic run in fifty ended in another state."}, "notes": ["The moments are spins alone, and a site's is that within a sphere whose radius is about 0.4 of its atom's shortest bond.", "A label such as Br2 counts that element's sites, in the structure's order.", "r²SCAN binds monovalent Cu in halides too weakly against divalent Cu and the metal, by 0.3 to 0.5 eV for each Cu atom in our tests against measurement. So it makes the real CuCl, CuBr and CuI unstable, and halides with less Cu too stable.", "Without a U, the gap in r²SCAN+rVV10 of a compound with moments on an open d shell can be several times too narrow."], "caution": "Some of these results are doubtful; see the notes after them.", "structure": {"cell": {"a": 12.192, "b": 3.504, "c": 7.431, "beta": 90.48}, "sites": [["Cu", "2a", 0, 0, 0], ["Pd", "2d", 0, 0.5, 0.5], ["Br", "4i", 0.1232, 0, 0.6123], ["Br", "4i", 0.3754, 0, 0.9085]], "relaxed_in": "r²SCAN+rVV10", "starting_structure": "a calculated one from the Alexandria database"}, "values": {"magnetic_order": "antiferromagnetic", "kind_of_order_is_decided_in_this_method": true, "net_moment_μB_per_formula_unit": 0.0, "site_moments_μB": {"Cu": [0.47, -0.47], "Br2": [0.16, -0.16, 0.0]}, "list_of_orders": [{"order": "the ground state's order (spins opposed in half of the Cu–Cu pairs at 3.52 Å, 1/4 at 6.32 Å and all at 7.41 Å)", "energy_meV_per_magnetic_atom": -20}, {"order": "spins opposed in half of the Cu–Cu pairs at 3.52 Å, 3/4 at 6.32 Å and none at 7.41 Å", "energy_meV_per_magnetic_atom": -18.3}, {"order": "spins opposed in none of the Cu–Cu pairs at 3.52 Å, all at 6.32 Å and all at 7.41 Å", "energy_meV_per_magnetic_atom": -1.8}, {"order": "spins opposed in none of the Cu–Cu pairs at 3.52 Å, all at 6.32 Å and none at 7.41 Å", "energy_meV_per_magnetic_atom": -1.6}, {"order": "parallel spins", "energy_meV_per_magnetic_atom": 0}, {"order": "spins opposed in all of the Cu–Cu pairs at 3.52 Å, half at 6.32 Å and none at 7.41 Å", "energy_meV_per_magnetic_atom": 11.5}]}, "ground_state": {"method": "r²SCAN+rVV10", "program": "dft", "energy_above_hull_meV_per_atom": 27}, "notes_on_the_results": {"notes": ["By their coarse meshes of k-points, the list's energies can be several meV off.", "Spins are opposed in half of the Cu–Cu pairs at 3.50 Å.", "This is the lowest state found from 13 collinear starts. The list's distances and energies, per Cu, are from rougher runs with fewer k-points, on the structure relaxed from parallel spins. With the two compared states relaxed and with the full k-points, this state lies 21 meV per Cu below parallel spins. The list leaves out further states, from −0.1 up."]}}